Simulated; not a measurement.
{"series": "on several surfaces: first Si(NCO)₄ binds at X–H and loses NCO as HNCO; and in this step NH₃ replaces the grafted group's NCO with NH₂, releasing HNCO", "what_changes": "the surface", "about": "These values are gathered from the members' own records, and the series may have further members that aren't given here. A pair of members is compared in the methods that have both. The methods disagree on it if two put it in opposite orders, each by more than any stated margin, and it's otherwise too close to tell if one is within that margin. Signs are counted likewise. A percentage is null where the mean size is within the margin. Agreement between methods doesn't show that they're right.", "quantities": [{"quantity": "the barrier from the lowest earlier minimum on the surface to the saddle, in eV", "methods_and_checks": ["Plane-wave PAW DFT on slabs in VASP 6.6.1, with no zero-point terms. A learned potential proposed the structures, r²SCAN+rVV10 converged them, and any other method is a single point on those. This sort of step missed our check against measurements. Against 4 measured apparent activation energies, of silanes with silica's OH and of water with Al–CH₃, with zero-point terms added, r²SCAN+rVV10 was off by 0.27 eV on average (31% of their mean size), and too low in 2. On the same structures the error was 0.26 eV (30%) in HSE06-D3(BJ), 0.28 eV (33%) in rev-vdW-DF2, 0.48 eV (56%) in RPBE. Of 5 differences over 0.3 eV between those cases, r²SCAN+rVV10 had the right sign in 3, and was off by 0.45 eV (55%) on average. One reference was measured in supercritical CO₂, and one is our slope through two measured rates. No barrier of a metal precursor, or on a nitride, was checked. As a rough test of energies, one molecule's ligand exchanges in r²SCAN+rVV10 released this share of a whole cycle's measured heat, which includes the film's condensation: 72% for Al₂O₃. These checks, and any counts of repeated searches, are from calculations in our DFT code, another code. On our DFT code's structures for 81 cases, VASP's barriers and energies differed from that code's by a mean 0.016 eV in r²SCAN+rVV10 (1.4% of their mean size), by 0.009 eV or less in HSE06-D3(BJ) and RPBE (under 1%), and by 0.031 eV in rev-vdW-DF2 (3%). In the 38 quickest of 64 cases that were repeated whole, r²SCAN+rVV10's values differed by a median 0.013 eV (1%). But three of those searches ended with another path or site, and had values up to fourfold, or 1.5 eV, apart. RPBE has no dispersion term, so can put a state that dispersion binds, as it does a large adsorbed molecule, far too high. The methods' agreement is therefore also counted without it."], "members": [{"member": "α-cristobalite SiO₂(101) with 4.9 single silanols per nm²", "note": "Its own record lists a doubt.", "r²SCAN+rVV10": 1.02, "HSE06-D3(BJ)": 1.07, "rev-vdW-DF2": 1.02, "RPBE": 1.01}, {"member": "β-Si₃N₄(0001) with 6.0 NH₂ and 6.0 NH per nm²", "note": "Its own record lists a doubt.", "r²SCAN+rVV10": 0.56, "HSE06-D3(BJ)": 0.53, "rev-vdW-DF2": 0.47, "RPBE": 0.61}], "agreement": {"margin": 0.03, "all methods but RPBE": {"on_each_member's_sign": {"agree": 2, "disagree": 0}, "on_each_pair's_order": {"agree": 1, "disagree": 0}}, "all methods": {"on_each_member's_sign": {"agree": 2, "disagree": 0}, "on_each_pair's_order": {"agree": 1, "disagree": 0}}, "HSE06-D3(BJ) against r²SCAN+rVV10": {"on_each_member's_sign": {"agree": 2, "disagree": 0}, "on_each_pair's_order": {"agree": 1, "disagree": 0}, "mean_difference": 0.01, "mean_absolute_difference_as_percent_of_the_mean_size": 5.1, "mean_absolute_difference_in_changes_between_members_as_percent_of_their_mean_size": 17.4}, "rev-vdW-DF2 against r²SCAN+rVV10": {"on_each_member's_sign": {"agree": 2, "disagree": 0}, "on_each_pair's_order": {"agree": 1, "disagree": 0}, "mean_difference": -0.045, "mean_absolute_difference_as_percent_of_the_mean_size": 5.7, "mean_absolute_difference_in_changes_between_members_as_percent_of_their_mean_size": 19.6}, "RPBE against r²SCAN+rVV10": {"on_each_member's_sign": {"agree": 2, "disagree": 0}, "on_each_pair's_order": {"agree": 1, "disagree": 0}, "mean_difference": 0.02, "mean_absolute_difference_as_percent_of_the_mean_size": 3.8, "mean_absolute_difference_in_changes_between_members_as_percent_of_their_mean_size": 13.0}}}, {"quantity": "the largest rise on the whole way from the reactants to the products, any desorption included, in eV", "methods_and_checks": ["Plane-wave PAW DFT on slabs in VASP 6.6.1, with no zero-point terms. A learned potential proposed the structures, r²SCAN+rVV10 converged them, and any other method is a single point on those. This sort of step missed our check against measurements. Against 4 measured apparent activation energies, of silanes with silica's OH and of water with Al–CH₃, with zero-point terms added, r²SCAN+rVV10 was off by 0.27 eV on average (31% of their mean size), and too low in 2. On the same structures the error was 0.26 eV (30%) in HSE06-D3(BJ), 0.28 eV (33%) in rev-vdW-DF2, 0.48 eV (56%) in RPBE. Of 5 differences over 0.3 eV between those cases, r²SCAN+rVV10 had the right sign in 3, and was off by 0.45 eV (55%) on average. One reference was measured in supercritical CO₂, and one is our slope through two measured rates. No barrier of a metal precursor, or on a nitride, was checked. As a rough test of energies, one molecule's ligand exchanges in r²SCAN+rVV10 released this share of a whole cycle's measured heat, which includes the film's condensation: 72% for Al₂O₃. These checks, and any counts of repeated searches, are from calculations in our DFT code, another code. On our DFT code's structures for 81 cases, VASP's barriers and energies differed from that code's by a mean 0.016 eV in r²SCAN+rVV10 (1.4% of their mean size), by 0.009 eV or less in HSE06-D3(BJ) and RPBE (under 1%), and by 0.031 eV in rev-vdW-DF2 (3%). In the 38 quickest of 64 cases that were repeated whole, r²SCAN+rVV10's values differed by a median 0.013 eV (1%). But three of those searches ended with another path or site, and had values up to fourfold, or 1.5 eV, apart. RPBE has no dispersion term, so can put a state that dispersion binds, as it does a large adsorbed molecule, far too high. The methods' agreement is therefore also counted without it."], "members": [{"member": "α-cristobalite SiO₂(101) with 4.9 single silanols per nm²", "note": "Its own record lists a doubt.", "r²SCAN+rVV10": 1.12, "HSE06-D3(BJ)": 1.07, "rev-vdW-DF2": 1.04, "RPBE": 1.01}, {"member": "β-Si₃N₄(0001) with 6.0 NH₂ and 6.0 NH per nm²", "note": "Its own record lists a doubt.", "r²SCAN+rVV10": 0.82, "HSE06-D3(BJ)": 0.75, "rev-vdW-DF2": 0.66, "RPBE": 0.83}], "agreement": {"margin": 0.03, "all methods but RPBE": {"on_each_member's_sign": {"agree": 2, "disagree": 0}, "on_each_pair's_order": {"agree": 1, "disagree": 0}}, "all methods": {"on_each_member's_sign": {"agree": 2, "disagree": 0}, "on_each_pair's_order": {"agree": 1, "disagree": 0}}, "HSE06-D3(BJ) against r²SCAN+rVV10": {"on_each_member's_sign": {"agree": 2, "disagree": 0}, "on_each_pair's_order": {"agree": 1, "disagree": 0}, "mean_difference": -0.06, "mean_absolute_difference_as_percent_of_the_mean_size": 6.2, "mean_absolute_difference_in_changes_between_members_as_percent_of_their_mean_size": 6.7}, "rev-vdW-DF2 against r²SCAN+rVV10": {"on_each_member's_sign": {"agree": 2, "disagree": 0}, "on_each_pair's_order": {"agree": 1, "disagree": 0}, "mean_difference": -0.12, "mean_absolute_difference_as_percent_of_the_mean_size": 12.4, "mean_absolute_difference_in_changes_between_members_as_percent_of_their_mean_size": 26.7}, "RPBE against r²SCAN+rVV10": {"on_each_member's_sign": {"agree": 2, "disagree": 0}, "on_each_pair's_order": {"agree": 1, "disagree": 0}, "mean_difference": -0.05, "mean_absolute_difference_as_percent_of_the_mean_size": 6.2, "mean_absolute_difference_in_changes_between_members_as_percent_of_their_mean_size": 40.0}}}, {"quantity": "the saddle's energy from the gas, in eV", "methods_and_checks": ["Plane-wave PAW DFT on slabs in VASP 6.6.1, with no zero-point terms. A learned potential proposed the structures, r²SCAN+rVV10 converged them, and any other method is a single point on those. This sort of step missed our check against measurements. Against 4 measured apparent activation energies, of silanes with silica's OH and of water with Al–CH₃, with zero-point terms added, r²SCAN+rVV10 was off by 0.27 eV on average (31% of their mean size), and too low in 2. On the same structures the error was 0.26 eV (30%) in HSE06-D3(BJ), 0.28 eV (33%) in rev-vdW-DF2, 0.48 eV (56%) in RPBE. Of 5 differences over 0.3 eV between those cases, r²SCAN+rVV10 had the right sign in 3, and was off by 0.45 eV (55%) on average. One reference was measured in supercritical CO₂, and one is our slope through two measured rates. No barrier of a metal precursor, or on a nitride, was checked. As a rough test of energies, one molecule's ligand exchanges in r²SCAN+rVV10 released this share of a whole cycle's measured heat, which includes the film's condensation: 72% for Al₂O₃. These checks, and any counts of repeated searches, are from calculations in our DFT code, another code. On our DFT code's structures for 81 cases, VASP's barriers and energies differed from that code's by a mean 0.016 eV in r²SCAN+rVV10 (1.4% of their mean size), by 0.009 eV or less in HSE06-D3(BJ) and RPBE (under 1%), and by 0.031 eV in rev-vdW-DF2 (3%). In the 38 quickest of 64 cases that were repeated whole, r²SCAN+rVV10's values differed by a median 0.013 eV (1%). But three of those searches ended with another path or site, and had values up to fourfold, or 1.5 eV, apart. RPBE has no dispersion term, so can put a state that dispersion binds, as it does a large adsorbed molecule, far too high. The methods' agreement is therefore also counted without it."], "members": [{"member": "α-cristobalite SiO₂(101) with 4.9 single silanols per nm²", "note": "Its own record lists a doubt.", "r²SCAN+rVV10": 0.27, "HSE06-D3(BJ)": 0.36, "rev-vdW-DF2": 0.29, "RPBE": 0.93}, {"member": "β-Si₃N₄(0001) with 6.0 NH₂ and 6.0 NH per nm²", "note": "Its own record lists a doubt.", "r²SCAN+rVV10": 0.15, "HSE06-D3(BJ)": 0.19, "rev-vdW-DF2": 0.16, "RPBE": 0.83}], "agreement": {"margin": 0.03, "all methods but RPBE": {"on_each_member's_sign": {"agree": 2, "disagree": 0}, "on_each_pair's_order": {"agree": 1, "disagree": 0}}, "all methods": {"on_each_member's_sign": {"agree": 2, "disagree": 0}, "on_each_pair's_order": {"agree": 1, "disagree": 0}}, "HSE06-D3(BJ) against r²SCAN+rVV10": {"on_each_member's_sign": {"agree": 2, "disagree": 0}, "on_each_pair's_order": {"agree": 1, "disagree": 0}, "mean_difference": 0.065, "mean_absolute_difference_as_percent_of_the_mean_size": 31.0, "mean_absolute_difference_in_changes_between_members_as_percent_of_their_mean_size": 41.7}, "rev-vdW-DF2 against r²SCAN+rVV10": {"on_each_member's_sign": {"agree": 2, "disagree": 0}, "on_each_pair's_order": {"agree": 1, "disagree": 0}, "mean_difference": 0.015, "mean_absolute_difference_as_percent_of_the_mean_size": 7.1, "mean_absolute_difference_in_changes_between_members_as_percent_of_their_mean_size": 8.3}, "RPBE against r²SCAN+rVV10": {"on_each_member's_sign": {"agree": 2, "disagree": 0}, "on_each_pair's_order": {"agree": 1, "disagree": 0}, "mean_difference": 0.67, "mean_absolute_difference_as_percent_of_the_mean_size": 319.0, "mean_absolute_difference_in_changes_between_members_as_percent_of_their_mean_size": 16.7}}}, {"quantity": "the adsorption energy, in eV", "methods_and_checks": ["Plane-wave PAW DFT on slabs in VASP 6.6.1, with no zero-point terms. A learned potential proposed the structures, r²SCAN+rVV10 converged them, and any other method is a single point on those. This sort of step missed our check against measurements. Against 4 measured apparent activation energies, of silanes with silica's OH and of water with Al–CH₃, with zero-point terms added, r²SCAN+rVV10 was off by 0.27 eV on average (31% of their mean size), and too low in 2. On the same structures the error was 0.26 eV (30%) in HSE06-D3(BJ), 0.28 eV (33%) in rev-vdW-DF2, 0.48 eV (56%) in RPBE. Of 5 differences over 0.3 eV between those cases, r²SCAN+rVV10 had the right sign in 3, and was off by 0.45 eV (55%) on average. One reference was measured in supercritical CO₂, and one is our slope through two measured rates. No barrier of a metal precursor, or on a nitride, was checked. As a rough test of energies, one molecule's ligand exchanges in r²SCAN+rVV10 released this share of a whole cycle's measured heat, which includes the film's condensation: 72% for Al₂O₃. These checks, and any counts of repeated searches, are from calculations in our DFT code, another code. On our DFT code's structures for 81 cases, VASP's barriers and energies differed from that code's by a mean 0.016 eV in r²SCAN+rVV10 (1.4% of their mean size), by 0.009 eV or less in HSE06-D3(BJ) and RPBE (under 1%), and by 0.031 eV in rev-vdW-DF2 (3%). In the 38 quickest of 64 cases that were repeated whole, r²SCAN+rVV10's values differed by a median 0.013 eV (1%). But three of those searches ended with another path or site, and had values up to fourfold, or 1.5 eV, apart. RPBE has no dispersion term, so can put a state that dispersion binds, as it does a large adsorbed molecule, far too high. The methods' agreement is therefore also counted without it."], "members": [{"member": "α-cristobalite SiO₂(101) with 4.9 single silanols per nm²", "note": "Its own record lists a doubt.", "r²SCAN+rVV10": -0.74, "HSE06-D3(BJ)": -0.72, "rev-vdW-DF2": -0.72, "RPBE": -0.08}, {"member": "β-Si₃N₄(0001) with 6.0 NH₂ and 6.0 NH per nm²", "note": "Its own record lists a doubt.", "r²SCAN+rVV10": -0.41, "HSE06-D3(BJ)": -0.34, "rev-vdW-DF2": -0.31, "RPBE": 0.23}], "agreement": {"margin": 0.03, "all methods but RPBE": {"on_each_member's_sign": {"agree": 2, "disagree": 0}, "on_each_pair's_order": {"agree": 1, "disagree": 0}}, "all methods": {"on_each_member's_sign": {"agree": 1, "disagree": 1}, "on_each_pair's_order": {"agree": 1, "disagree": 0}}, "HSE06-D3(BJ) against r²SCAN+rVV10": {"on_each_member's_sign": {"agree": 2, "disagree": 0}, "on_each_pair's_order": {"agree": 1, "disagree": 0}, "mean_difference": 0.045, "mean_absolute_difference_as_percent_of_the_mean_size": 7.8, "mean_absolute_difference_in_changes_between_members_as_percent_of_their_mean_size": 15.2}, "rev-vdW-DF2 against r²SCAN+rVV10": {"on_each_member's_sign": {"agree": 2, "disagree": 0}, "on_each_pair's_order": {"agree": 1, "disagree": 0}, "mean_difference": 0.06, "mean_absolute_difference_as_percent_of_the_mean_size": 10.4, "mean_absolute_difference_in_changes_between_members_as_percent_of_their_mean_size": 24.2}, "RPBE against r²SCAN+rVV10": {"on_each_member's_sign": {"agree": 1, "disagree": 1}, "on_each_pair's_order": {"agree": 1, "disagree": 0}, "mean_difference": 0.65, "mean_absolute_difference_as_percent_of_the_mean_size": 113.0, "mean_absolute_difference_in_changes_between_members_as_percent_of_their_mean_size": 6.1}}}, {"quantity": "the reaction energy, in eV", "methods_and_checks": ["Plane-wave PAW DFT on slabs in VASP 6.6.1, with no zero-point terms. A learned potential proposed the structures, r²SCAN+rVV10 converged them, and any other method is a single point on those. This sort of step missed our check against measurements. Against 4 measured apparent activation energies, of silanes with silica's OH and of water with Al–CH₃, with zero-point terms added, r²SCAN+rVV10 was off by 0.27 eV on average (31% of their mean size), and too low in 2. On the same structures the error was 0.26 eV (30%) in HSE06-D3(BJ), 0.28 eV (33%) in rev-vdW-DF2, 0.48 eV (56%) in RPBE. Of 5 differences over 0.3 eV between those cases, r²SCAN+rVV10 had the right sign in 3, and was off by 0.45 eV (55%) on average. One reference was measured in supercritical CO₂, and one is our slope through two measured rates. No barrier of a metal precursor, or on a nitride, was checked. As a rough test of energies, one molecule's ligand exchanges in r²SCAN+rVV10 released this share of a whole cycle's measured heat, which includes the film's condensation: 72% for Al₂O₃. These checks, and any counts of repeated searches, are from calculations in our DFT code, another code. On our DFT code's structures for 81 cases, VASP's barriers and energies differed from that code's by a mean 0.016 eV in r²SCAN+rVV10 (1.4% of their mean size), by 0.009 eV or less in HSE06-D3(BJ) and RPBE (under 1%), and by 0.031 eV in rev-vdW-DF2 (3%). In the 38 quickest of 64 cases that were repeated whole, r²SCAN+rVV10's values differed by a median 0.013 eV (1%). But three of those searches ended with another path or site, and had values up to fourfold, or 1.5 eV, apart. RPBE has no dispersion term, so can put a state that dispersion binds, as it does a large adsorbed molecule, far too high. The methods' agreement is therefore also counted without it."], "members": [{"member": "α-cristobalite SiO₂(101) with 4.9 single silanols per nm²", "note": "Its own record lists a doubt.", "r²SCAN+rVV10": 0.1, "HSE06-D3(BJ)": 0.12, "rev-vdW-DF2": 0.05, "RPBE": 0.03}, {"member": "β-Si₃N₄(0001) with 6.0 NH₂ and 6.0 NH per nm²", "note": "Its own record lists a doubt.", "r²SCAN+rVV10": 0.35, "HSE06-D3(BJ)": 0.36, "rev-vdW-DF2": 0.3, "RPBE": 0.22}], "agreement": {"margin": 0.03, "all methods but RPBE": {"on_each_member's_sign": {"agree": 2, "disagree": 0}, "on_each_pair's_order": {"agree": 1, "disagree": 0}}, "all methods": {"on_each_member's_sign": {"agree": 1, "disagree": 0, "too_close_to_tell": 1}, "on_each_pair's_order": {"agree": 1, "disagree": 0}}, "HSE06-D3(BJ) against r²SCAN+rVV10": {"on_each_member's_sign": {"agree": 2, "disagree": 0}, "on_each_pair's_order": {"agree": 1, "disagree": 0}, "mean_difference": 0.015, "mean_absolute_difference_as_percent_of_the_mean_size": 6.7, "mean_absolute_difference_in_changes_between_members_as_percent_of_their_mean_size": 4.0}, "rev-vdW-DF2 against r²SCAN+rVV10": {"on_each_member's_sign": {"agree": 2, "disagree": 0}, "on_each_pair's_order": {"agree": 1, "disagree": 0}, "mean_difference": -0.05, "mean_absolute_difference_as_percent_of_the_mean_size": 22.2, "mean_absolute_difference_in_changes_between_members_as_percent_of_their_mean_size": 0.0}, "RPBE against r²SCAN+rVV10": {"on_each_member's_sign": {"agree": 1, "disagree": 0, "too_close_to_tell": 1}, "on_each_pair's_order": {"agree": 1, "disagree": 0}, "mean_difference": -0.1, "mean_absolute_difference_as_percent_of_the_mean_size": 44.4, "mean_absolute_difference_in_changes_between_members_as_percent_of_their_mean_size": 24.0}}}]}